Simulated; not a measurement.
{"material": "amorphous Al₅₆Si₃₀La₁₄ oxide", "nominal_atomic_percent": {"Al": 21.13, "La": 5.28, "O": 62.26, "Si": 11.32}, "how_its_cells_were_made": "The learned potential PET-MAD-S 1.6 cooled 6 melts of about 98 atoms (starting temperature 3600 to 4200 K) at 79 to 92 K/ps, with its pressure corrected to DFT's, to 45% of their starting temperature, and then to 300 K in a few ps. VASP, in r²SCAN+rVV10 without spin, then relaxed each glass's atoms and volume at 0 K. Springs kept the hot anions from pairing. So fast a quench leaves more disorder than a real glass has, and the composition may really crystallise or unmix.", "cell": "Number 3 of 6. One cell's values scatter about the glass's.", "atoms_in_the_cell": {"Al": 21, "La": 5, "O": 63, "Si": 12}, "structure": {"method": "A learned potential's quench, last relaxed in r²SCAN+rVV10 by our DFT code.", "cubic_cell_side_angstrom": 10.935, "positions_angstrom": {"Al": [[1.14, 8.29, 10.45], [10.31, 8.85, 7.85], [3.29, 9.15, 1.2], [5.02, 9.11, 3.7], [7.65, 0.88, 0.89], [6.26, 7.98, 1.52], [4.0, 8.63, 6.22], [2.96, 9.76, 8.66], [0.72, 5.12, 10.85], [1.6, 0.47, 2.64], [6.61, 10.26, 6.33], [0.07, 5.76, 4.04], [2.64, 0.57, 5.85], [9.2, 3.24, 4.71], [2.23, 7.07, 8.52], [8.12, 9.75, 10.28], [7.22, 3.25, 9.94], [4.02, 4.15, 3.12], [0.63, 0.88, 8.12], [2.95, 0.64, 10.6], [0.03, 5.7, 7.26]], "La": [[2.65, 3.76, 6.54], [10.33, 10.66, 5.04], [8.2, 6.64, 9.72], [6.32, 5.83, 4.28], [8.85, 4.39, 1.64]], "O": [[2.62, 10.84, 1.3], [7.83, 10.69, 5.07], [2.34, 3.89, 3.67], [10.84, 10.46, 7.26], [1.82, 0.21, 9.27], [6.26, 7.99, 3.33], [0.08, 10.5, 2.55], [3.96, 1.69, 5.7], [1.74, 5.98, 7.29], [3.87, 5.99, 3.34], [9.01, 1.68, 3.86], [2.42, 7.95, 2.11], [5.88, 2.27, 9.48], [1.52, 1.61, 6.75], [8.44, 7.27, 4.47], [7.65, 6.39, 6.54], [7.1, 0.5, 2.49], [9.22, 2.67, 6.33], [10.79, 8.75, 0.53], [8.36, 3.71, 8.69], [4.32, 2.3, 3.08], [4.33, 10.91, 9.51], [5.26, 6.81, 0.73], [3.61, 3.51, 8.41], [6.44, 1.85, 4.72], [10.85, 4.08, 7.68], [2.77, 9.0, 10.45], [9.08, 8.91, 2.58], [6.95, 8.78, 7.16], [3.34, 2.25, 10.86], [8.0, 2.49, 0.44], [4.87, 9.34, 1.91], [7.75, 6.59, 1.96], [5.21, 9.85, 5.31], [10.14, 6.45, 2.73], [0.94, 2.03, 2.3], [10.2, 5.89, 5.63], [7.35, 8.5, 0.22], [6.91, 0.12, 10.3], [6.2, 6.68, 8.67], [10.21, 1.78, 8.69], [5.14, 7.17, 6.15], [6.79, 4.78, 10.78], [1.01, 8.49, 8.65], [1.84, 0.17, 4.35], [9.05, 10.68, 0.64], [3.04, 10.11, 6.84], [8.12, 4.34, 3.93], [1.6, 3.95, 9.98], [9.92, 5.37, 10.75], [5.46, 4.51, 2.07], [0.77, 4.59, 1.63], [1.55, 6.59, 10.18], [6.25, 0.36, 7.67], [10.76, 3.93, 3.9], [1.51, 6.63, 4.3], [3.54, 8.11, 8.0], [9.76, 8.58, 6.1], [4.06, 4.73, 10.72], [9.1, 9.05, 9.09], [9.84, 6.93, 7.8], [4.79, 3.97, 4.87], [3.49, 8.35, 4.43]], "Si": [[5.79, 0.71, 9.15], [5.36, 5.23, 0.6], [10.05, 9.72, 1.55], [7.55, 0.94, 3.97], [3.17, 3.58, 9.97], [1.07, 3.51, 2.79], [2.78, 7.16, 3.48], [9.61, 3.04, 7.88], [9.06, 7.09, 6.01], [4.91, 2.34, 4.56], [8.83, 7.35, 2.91], [6.38, 7.28, 7.22]]}}, "density": {"method": "The volume that VASP's r²SCAN+rVV10 gave after the learned potential's quench.", "known_error": "It was 4% from the measured density (root mean square) in 45 oxide glasses and dense films.", "g_per_cm3": 3.31}, "thermal_conductivity": {"method": "Calculated by the harmonic theory of Allen and Feldman, in r²SCAN+rVV10 without spin, by our plane-wave PAW DFT code. That relaxed the cell's atoms again at its volume, to 0.003 eV/Å, and found its force constants by perturbation theory, at 500 eV and Γ. They were interpolated to 4×4×4 wavevectors, with the long-ranged forces of the Born charges. A mode's diffusivity sums its couplings to the others by the heat flux, and we gave that sum's delta function a Gaussian's standard deviation of 1.4 meV, which is four spacings of the lower half of the modes. The modes have Bose–Einstein statistics, and the structure is frozen at every temperature. Anharmonicity, the long free paths of sound waves, any electrons' heat and a film's interfaces are left out.", "known_error": "It usually reads low, and it failed its check on films. For about 55 bulk oxide glasses at room temperature, it gave a median 0.8 of the measured value, and 0.65 to 1.1 for eight in ten. About a quarter of those were measured as diffusivities, which we multiplied by our own heat capacities. For 19 oxide and nitride films the median was 0.8 too, but that range was 0.5 to 1.6, and it predicted the changes between one laboratory's films no better than assuming none. In–Zn and In–Ga–Zn oxides read 0.45 to 0.75, and no oxide of Hf or Zr could be checked. Other temperatures are nearly unchecked, and the cold values can be much lower still, as Si₃N₄'s was at 100 K.", "at_300_k_w_per_m_k": 0.949, "along_x_y_and_z_at_300_k_w_per_m_k": [0.933, 0.885, 1.03], "by_temperature_w_per_m_k": {"100 K": 0.421, "150 K": 0.62, "200 K": 0.766, "250 K": 0.872, "300 K": 0.949, "400 K": 1.05, "500 K": 1.11, "600 K": 1.15}}, "dielectric_response": {"method": "Perturbation theory in r²SCAN+rVV10 by our DFT code, on a shifted 2×2×2 mesh, with the ions' part from the harmonic modes at Γ. One soft mode can dominate that part in a cell.", "known_error": "These weren't themselves checked against measurements. In 356 oxide cells both constants were a median 2% above those of a method in VASP, whose static constant erred by about 25% against measured oxides. That one was 1.6 to 1.8 times too high for five of nine films with much La or Zr, and only 0.4 to 0.6 of the four highest measured constants, those of Nb₂O₅, SrTa₂O₆, LaLuO₃ and a bismuth borate.", "electronic_dielectric_constant": 2.73, "static_dielectric_constant": 9.22, "mean_born_charges_e": {"Al": 2.72, "La": 3.82, "O": -1.81, "Si": 3.17}}, "run_times": ["r²SCAN+rVV10 relaxation, perturbation theory with a field and Allen–Feldman sums in our DFT code (101 atoms): 422 s on 16 vCPUs (AMD EPYC)."]}